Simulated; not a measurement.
{"material": "Pm-3m HfIr₃(100) on Fm-3m Co(100)", "family": "joints between two conductors", "design": {"substrate": "Co Fm-3m", "film": "HfIr3", "fit": 1}, "method": "One abrupt interface between two stoichiometric slabs in vacuum, at 0 K, with the film strained to the substrate. Indices are on the axes of each space group's standard setting. Each crystal was relaxed beforehand in r²SCAN+rVV10 in VASP. The learned potential PET-MAD ranked its faces and endings, and with D3 chose the arrangement, and but for magnetic metals and some other magnets set the film's thinning and inner displacements and each slab's far face, which DFT holds as they are. r²SCAN+rVV10 in our DFT code (PAW, 480 eV, dipole correction) relaxed up to 6 Å on each side of the interface, and the same atoms of each slab alone, for up to three pairs of endings. The values are those of the pair with the highest work of separation less the cost of its two cuts, which is the potential's less what the bare slabs gain in DFT.", "check_against_measurements": {"summary": "The works were compared with published values for 30 pairs. The 6 pairs of solid elements, whose values rest on estimated surface energies, were 0.27 J/m² off (root mean square), but the 24 of a metal on a carbide, nitride or boride, mostly measured as liquid drops and then raised by 28% (the median by which the solid metals' calculated surface energies exceed their liquids' measured surface tensions), were 1.3 J/m² too high on average, and their differences hardly beat predicting none (1.15 against 1.26 J/m²). The work functions of 41 faces, nearly all of elements, were 0.31 eV off, and 0.11 eV too low on average. Works between other compounds, and the distance, are unchecked. About a fifth of the library was added after this comparison: most of its magnets, ordered alloys and semimetals, every crystal of over 24 atoms, and those with Pr, Nd or a noble gas.", "properties": {"work of separation": {"bar": "missed, with an error in a change of 1.18 J/m², against a bar of 0.45 and 1.44 for predicting no change", "least_change_taken_as_resolved": "1.45 J/m²"}, "contact potential": {"bar": "missed, with an error in a change of 0.41 eV, against a bar of 0.30 and 0.82 for predicting no change", "least_change_taken_as_resolved": "0.45 eV"}}}, "warnings": ["Nothing tests how far the two crystals would react in time, or whether this interface could be grown. Other faces, endings or oxygen contents can give very different values."], "substrate": {"formula": "Co", "space_group": "Fm-3m", "lattice_lengths_A": [3.502, 3.502, 3.502], "face": "(100)", "cells_in_the_ending": 1, "outer_planes_before_relaxing": "Co, Co at 1.8 Å", "bare_work_function_eV": 4.47}, "film": {"formula": "HfIr3", "space_group": "Pm-3m", "lattice_lengths_A": [3.926, 3.926, 3.926], "face": "(100)", "cells_in_the_ending": 1, "outer_planes_before_relaxing": "Ir₂, HfIr at 2.0 Å", "on_the_relaxed_bare_face": "each element's outermost atom lies at a depth of 0.0 Å for Ir and 1.9 Å for Hf", "note": "The lattice lengths are the unstrained crystal's, and the bare levels the strained film's.", "bare_work_function_eV": 5.14}, "fit": "2 cells of HfIr₃(100) on 5 of Co(100), with [01-1] along [01-3], in 30.7 Å² and 59 atoms; the film is strained by −0.3% and −0.3% in the plane and +0.3% along its normal", "values": {"work_of_separation_J_per_m2": 4.97, "shortest_distance_across_A": 2.44, "contact_potential_eV": 0.67}, "standard_errors": {}, "definitions": {"work_of_separation_J_per_m2": "The energy to part the interface into two relaxed slabs, with the film still strained.", "shortest_distance_across_A": "The shortest distance between an atom of the substrate and one of the film.", "contact_potential_eV": "The film's work function less the substrate's, on the bare faces that join."}, "search": ["the learned potential PET-MAD, with D3's dispersion, relaxed 32 placings of 2 pairs of endings, and has a work of separation of 5.45 J/m² for this one", "HfIr₃ ends, before relaxing and in one cell of its face, in Ir₂, HfIr at 2.0 Å", "the potential has no spin, and was given Ni in place of Co", "in the search, ferromagnetic Co kept its bulk's structure throughout"], "other_endings": ["in the same DFT with HfIr₃ ending in HfIr, Ir₂ at 2.0 Å, which ranks 0.51 J/m² behind: contact potential +0.39 eV and work of separation 4.44 J/m², with a bare work function of 4.87 eV for HfIr₃ and Ir–Co nearest across (its joined cell's furthest atom, of Co, moved 0.15 Å)"], "bonding": "shortest distance across 2.44 Å (Ir–Co, the film's atom first); contacts within 1.17 times their covalent radii and 0.7 Å of both atoms' shortest: Ir–Co 48.9 per nm² at 2.44–3.04 Å", "structure": {"cell_A": [[2.476, 4.953, 0.0], [-4.953, 2.476, 0.0], [0.0, 0.0, 35.84]], "symbols": "Co Co Co Co Co Co Co Co Co Co Co Co Co Co Co Co Co Co Co Co Co Co Co Co Co Co Co Co Co Co Co Co Co Co Co Hf Ir Ir Ir Hf Ir Ir Ir Hf Ir Ir Ir Hf Ir Ir Ir Hf Ir Ir Ir Hf Ir Ir Ir", "substrate_atoms": 35, "positions_from_the_learned_potential_A": [[-2.48, 2.48, 6.71], [-1.24, 3.71, 8.46], [-2.48, 2.48, 10.21], [-1.24, 3.71, 11.96], [-2.48, 2.48, 13.71], [-1.24, 3.71, 15.46], [-2.48, 2.48, 17.22], [-2.48, 4.95, 6.71], [-1.24, 6.19, 8.46], [-2.48, 4.95, 10.21], [-1.24, 6.19, 11.96], [-2.48, 4.95, 13.71], [-1.24, 6.19, 15.46], [-2.48, 4.95, 17.22], [0.0, 0.0, 6.71], [-3.71, 3.71, 8.46], [0.0, 0.0, 10.21], [-3.71, 3.71, 11.96], [0.0, 0.0, 13.71], [-3.71, 3.71, 15.46], [0.0, 0.0, 17.22], [0.0, 2.48, 6.71], [1.24, 3.71, 8.46], [0.0, 2.48, 10.21], [1.24, 3.71, 11.96], [0.0, 2.48, 13.71], [1.24, 3.71, 15.46], [0.0, 2.48, 17.22], [0.0, 4.95, 6.71], [-1.24, 1.24, 8.46], [0.0, 4.95, 10.21], [-1.24, 1.24, 11.96], [0.0, 4.95, 13.71], [-1.24, 1.24, 15.46], [0.0, 4.95, 17.22], [-3.17, 3.17, 29.13], [-0.69, 1.93, 29.12], [-1.32, 3.79, 27.21], [-2.55, 1.32, 27.21], [-3.18, 3.18, 25.19], [-0.7, 1.94, 25.24], [-1.32, 3.8, 23.25], [-2.55, 1.32, 23.24], [-3.24, 3.07, 21.19], [-0.65, 2.03, 21.35], [-1.33, 3.73, 19.26], [-1.3, 6.32, 18.99], [0.54, 4.41, 29.13], [-1.93, 5.65, 29.12], [-0.08, 0.08, 27.21], [1.16, 2.55, 27.21], [0.54, 4.41, 25.19], [-1.94, 5.65, 25.24], [-0.08, 0.07, 23.23], [1.16, 2.55, 23.25], [0.59, 4.52, 21.21], [-1.97, 5.55, 21.35], [-1.14, 1.13, 18.99], [1.19, 2.61, 19.37]], "relaxed_positions_A": [[-2.48, 2.48, 6.71], [-1.24, 3.71, 8.46], [-2.48, 2.48, 10.21], [-1.24, 3.71, 11.96], [-2.46, 2.46, 13.71], [-1.21, 3.7, 15.45], [-2.41, 2.45, 17.18], [-2.48, 4.95, 6.71], [-1.24, 6.19, 8.46], [-2.48, 4.95, 10.21], [-1.24, 6.19, 11.96], [-2.47, 4.94, 13.7], [-1.19, 6.13, 15.45], [-2.44, 4.93, 17.19], [0.0, 0.0, 6.71], [-3.71, 3.71, 8.46], [0.0, 0.0, 10.21], [-3.71, 3.71, 11.96], [0.02, -0.02, 13.71], [-3.68, 3.68, 15.47], [0.06, -0.06, 17.12], [0.0, 2.48, 6.71], [1.24, 3.71, 8.46], [0.0, 2.48, 10.21], [1.24, 3.71, 11.96], [0.01, 2.45, 13.71], [1.26, 3.69, 15.46], [-0.0, 2.44, 17.13], [0.0, 4.95, 6.71], [-1.24, 1.24, 8.46], [0.0, 4.95, 10.21], [-1.24, 1.24, 11.96], [0.02, 4.93, 13.7], [-1.24, 1.2, 15.45], [0.03, 4.85, 17.28], [-3.28, 3.29, 29.17], [-0.8, 2.05, 29.16], [-1.42, 3.91, 27.25], [-2.66, 1.43, 27.25], [-3.28, 3.29, 25.23], [-0.8, 2.05, 25.28], [-1.43, 3.92, 23.28], [-2.65, 1.45, 23.27], [-3.36, 3.22, 21.24], [-0.75, 2.13, 21.38], [-1.5, 3.68, 19.27], [-1.18, 6.34, 19.05], [0.44, 4.53, 29.17], [-2.04, 5.76, 29.16], [-0.18, 0.19, 27.25], [1.06, 2.67, 27.25], [0.43, 4.53, 25.23], [-2.04, 5.76, 25.28], [-0.18, 0.18, 23.26], [1.05, 2.66, 23.29], [0.45, 4.63, 21.29], [-2.07, 5.68, 21.38], [-0.95, 1.03, 19.05], [1.15, 2.91, 19.34]], "largest_force_eV_per_A": 0.054}, "run_times": ["structure search with the learned potential PET-MAD and D3 (59 atoms): 86 s on 16 vCPUs (AMD EPYC).", "r²SCAN+rVV10 relaxation of a slab in our DFT code, 5 runs (24 to 59 atoms): 59 to 1,536 s each on 16 vCPUs (AMD EPYC, Intel Xeon).", "r²SCAN+rVV10 single point of a slab in our DFT code, 5 runs (24 to 59 atoms): 37 to 999 s each on 16 vCPUs (AMD EPYC, Intel Xeon)."]}